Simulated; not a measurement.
{"formula": "HgZnTe2", "space_group": "P-4m2", "property": "lattice thermal conductivity", "of": {"temperature_K": 300}, "method": {"name": "the phonons' Boltzmann equation with three-phonon, four-phonon and isotope scattering, and wave-like tunnelling between branches, on forces from r²SCAN+rVV10", "program": "The DFT code, phono3py 4.13 and FourPhonon 1.3, with our own scripts for the force constants", "known_error": "In our test of r²SCAN near 300 K on 7 crystals with such strongly damped phonons, it was typically a factor of 1.4 from the measured value, and mostly too low."}, "notes": ["Hg and Zn are ordered here on sites with like surroundings, over which a real sample may mix them at random. The conductivity is the ordered model's. Scattering by disorder is left out, so the disordered alloy's may be several times lower, above all where it mixes unlike masses.", "The conductivity is a mean over directions, for the perfect lattice as it is at 0 K, whether or not that survives to this temperature.", "The force constants were fitted to the forces in 128 randomly displaced supercells, with Born charges found by perturbation theory with r²SCAN.", "The strongest bonds set the cubic forces' share, which says little of a loosely held atom.", "The carriers' medians are weighted by the heat that each mode carries, and that of the free path needn't be the product of the other two. These medians follow whichever modes still carry the heat, so more scattering can raise them.", "Branches are counted from the lowest at each wavevector.", "The phonons' mesh has 3,757 wavevectors, and a listed mode's share of the heat is that of all its equivalent wavevectors together. The modes nearest Γ also stand for the longer waves that the mesh misses, so their shares, and those of the lowest frequencies, depend on the mesh. The four-phonon rates are sampled at random, so the lifetime and share of a mode that is scattered mostly that way can be far off.", "Tunnelling between branches is in the conductivity, and is left out of the shares of the heat and of the medians.", "The grains' walls are taken to scatter every phonon. The values by axis within one grain have the bulk crystal's tunnelling.", "Wavevectors q are in the reciprocal axes of the conventional cell.", "The values leave out spin–orbit coupling.", "The remaining notes are on the crystal's structure and ground state.", "The ground state's two gaps alone don't show whether spin–orbit coupling has inverted the bands.", "Without spin–orbit coupling, a narrow gap in r²SCAN+rVV10 of a compound of Sb, Te, Hg or Tl can be too wide as well as too narrow.", "With spin–orbit coupling a gap in r²SCAN+rVV10 is usually too narrow, unless the bands are inverted, so it needn't be nearer the real one than the gap without."], "caution": "Some of these results are doubtful; see the notes after them.", "values": {"conductivity_W_per_m_K": 1.5, "conductivity_by_axis_W_per_m_K": {"a": 1.7, "b": 1.7, "c": 1.1}, "isotopically_pure_conductivity_W_per_m_K": 1.5, "conductivity_in_100_nm_grains_W_per_m_K": 1.1, "conductivity_by_axis_within_one_100_nm_grain_W_per_m_K": {"a": 1.3, "b": 1.3, "c": 0.75}, "frequency_below_which_heat_is_carried_in_100_nm_grains_cm-1": {"50%": 41, "90%": 83}, "percent_of_heat_by_the_lowest_three_branches_in_100_nm_grains": 45, "lattice_thermal_diffusivity_mm2_per_s": 1.1, "isochoric_heat_capacity_MJ_per_m3_K": 1.29, "heat_carriers": {"median_free_path_nm": 13, "median_speed_km_per_s": 1.4, "median_lifetime_ps": 8.1, "percent_of_heat_capacity_that_carries_half_the_heat": 2.7}, "frequency_below_which_heat_is_carried_cm-1": {"50%": 33, "90%": 78}, "percent_of_heat_by_frequency_cm-1": {"0 to 10": 12, "10 to 20": 16, "20 to 30": 18, "30 to 40": 13, "40 to 50": 13, "50 to 60": 9, "60 to 70": 6, "70 to 80": 4, "80 to 90": 3, "90 to 100": 2, "over 100": 4}, "percent_of_heat_by_branch": {"1": 15, "2": 25, "3": 15, "4": 18, "5": 24, "6": 1, "7 to 12": 2}, "modes_that_carry_the_most_heat": [{"branch": 3, "at": "q = (1/17, 0, 0)", "equivalent_wavevectors": 4, "frequency_cm-1": 14, "speed_km_per_s": 3.0, "lifetime_ps": 71, "percent_of_heat": 3.3}, {"branch": 1, "at": "q = (1/17, 0, 0)", "equivalent_wavevectors": 4, "frequency_cm-1": 5, "speed_km_per_s": 1.2, "lifetime_ps": 400, "percent_of_heat": 2.8}, {"branch": 1, "at": "q = (1/17, 0, 1/13)", "equivalent_wavevectors": 8, "frequency_cm-1": 8, "speed_km_per_s": 1.3, "lifetime_ps": 190, "percent_of_heat": 2.5}, {"branch": 2, "at": "q = (1/17, 0, 0)", "equivalent_wavevectors": 4, "frequency_cm-1": 8, "speed_km_per_s": 1.9, "lifetime_ps": 110, "percent_of_heat": 2.0}, {"branch": 3, "at": "q = (0, 0, 1/13)", "equivalent_wavevectors": 2, "frequency_cm-1": 12, "speed_km_per_s": 3.0, "lifetime_ps": 98, "percent_of_heat": 1.9}, {"branch": 3, "at": "q = (1/17, 0, 1/13)", "equivalent_wavevectors": 8, "frequency_cm-1": 20, "speed_km_per_s": 3.0, "lifetime_ps": 24, "percent_of_heat": 1.8}, {"branch": 1, "at": "q = (1/17, 1/17, 1/13)", "equivalent_wavevectors": 8, "frequency_cm-1": 9, "speed_km_per_s": 1.3, "lifetime_ps": 110, "percent_of_heat": 1.3}, {"branch": 2, "at": "q = (1/17, 0, 1/13)", "equivalent_wavevectors": 8, "frequency_cm-1": 9, "speed_km_per_s": 1.4, "lifetime_ps": 84, "percent_of_heat": 1.3}], "heat_capacity_weighted_anharmonic_linewidth_percent_of_frequency": 4.0, "cubic_forces_at_classical_thermal_displacements_percent_of_harmonic": 23, "four_phonon_percent_of_heat_carrying_phonons_scattering": 32, "tunnelling_percent_of_conductivity": 5}, "structure": {"cell": {"a": 4.439, "c": 6.341}, "sites": [["Hg", "1a", 0, 0, 0], ["Zn", "1c", 0.5, 0.5, 0.5], ["Te", "2g", 0, 0.5, 0.2717]], "relaxed_in": "r²SCAN+rVV10", "starting_structure": "a calculated one from the Materials Project"}, "ground_state": {"method": "r²SCAN+rVV10", "program": "dft", "energy_above_hull_meV_per_atom": 11, "magnetic_order": "none"}, "notes_on_the_results": {"notes": ["The conductivity would be 57% higher without four-phonon scattering, and 2% lower in the relaxation-time approximation.", "Our own correction for the longest sound waves, which phono3py's mesh samples poorly, gives 8% of the conductivity.", "Tunnelling isn't calculated again for the mean values without four-phonon scattering, with one isotope of each element and in grains, but is held at 0.07 W/(m K).", "By the fitted force constants, the lowest optical mode at Γ is 26 cm⁻¹, moving the atoms mostly perpendicular to c, with 39% of its kinetic energy on Te, 37% on Hg and 24% on Zn; and the lowest mode of the waves that double the cell, at M, is 16 cm⁻¹, with 74% of its kinetic energy on Hg and 26% on Te. Under 40 cm⁻¹ the fit can be off by tens of cm⁻¹, and can hide a weak instability.", "At 300 K its phonons are strongly damped. Heat then also shifts their frequencies, which is left out, and can change the value by a third or more.", "A separate calculation of its harmonic spectrum, by frozen waves, found no imaginary mode at its own wavevectors.", "The remaining notes are on the crystal's structure and ground state.", "Another structure of this formula, one built by analogy in space group I-42d, lies 8 meV per atom below the crystal."]}, "run_times": {"this_property": ["Drawing of randomly displaced supercells: 1 s on 4 vCPUs (AMD EPYC).", "r²SCAN+rVV10 single point, 82 runs: from 7 s (24 atoms, 12 k-points) to 59 s (32 atoms, 18 k-points) on 16 vCPUs, summing to 18 min.", "r²SCAN+rVV10 single point, 50 runs: from 11 s (16 atoms, 2×2×2 k-mesh) to 25 s (24 atoms, 9 k-points) on 4 vCPUs (AMD EPYC), summing to 17 min.", "r²SCAN DFPT permittivity and Born charges with their ground state (4 atoms, 294 k-points, further k-points of its own for the field's response): 58 s on 4 vCPUs (AMD EPYC).", "phono3py and FourPhonon, phonon Boltzmann transport with three-phonon scattering and randomly sampled four-phonon processes, after a fit of force constants to given forces (4 atoms, 3,757 three-phonon q-points): 3.5 min on 16 vCPUs (Intel Xeon).", "Together these used 6.8 vCPU-hours."]}}